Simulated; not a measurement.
{"formula": "CuInSeS", "space_group": "Cc", "property": "lattice thermal conductivity", "of": {"temperature_K": 600}, "method": {"name": "the phonons' Boltzmann equation with three-phonon, four-phonon and isotope scattering, and wave-like tunnelling between branches, on forces from r²SCAN", "program": "The DFT code, phono3py 4.13 and FourPhonon 1.3, with our own scripts for the force constants", "known_error": "In our tests near 300 K, some in PBEsol, crystals that were too anharmonic for this method or had imaginary modes came out at 0.3 to 4 times the measured value."}, "notes": ["Se and S are ordered here on sites with like surroundings, over which a real sample may mix them at random. The conductivity is the ordered model's. Scattering by disorder is left out, so the disordered alloy's may be several times lower, above all where it mixes unlike masses.", "Wavevectors q are in the reciprocal axes of the conventional cell. After ≡ comes the shortest equivalent one.", "The remaining notes are on the crystal's structure and ground state.", "r²SCAN puts Cu's and Ag's filled d levels too high, so such a compound's gap is typically 0.6 to 1.1 eV too narrow, and can close."], "caution": "Some of these results are doubtful; see the notes after them.", "values": {"conductivity_W_per_m_K": null}, "structure": {"cell": {"a": 8.006, "b": 8.007, "c": 6.958, "beta": 125.06}, "sites": [["Cu", "4a", 0, 0.1088, 0], ["In", "4a", 0.0193, 0.3709, 0.4992], ["Se", "4a", 0.3713, 0.1419, 0.2489], ["S", "4a", 0.401, 0.3873, 0.7497]], "relaxed_in": "r²SCAN", "starting_structure": "a calculated one from the Open Quantum Materials Database"}, "ground_state": {"method": "r²SCAN", "program": "dft", "energy_above_hull_meV_per_atom": 2, "magnetic_order": "none"}, "notes_on_the_results": {"notes": ["The conductivity isn't settled, since in displacements as large as thermal motion's at 600 K the cubic forces are 32.9% of the harmonic ones, and we trust force constants of the lattice at rest only up to 30%. The fitted force constants give no imaginary phonon.", "Its phonons' widths are on average 8.2% of their frequencies, where we trust this perturbation theory only up to 8%. Without four-phonon scattering, whose calculated rates are unsure once they are so high, the mean width would be 3.7%. The solution itself came to 2.90 W/(m K), as a mean over directions. That and the figures below may be far off, and count as no values. In our tests, crystals that were too anharmonic mostly came out at 0.4 to 0.9 times their measured conductivities, but CuI at 4 times. The force constants were fitted to the forces in 178 randomly displaced supercells, without the long-range forces of Born charges, for which the crystal's gap in r²SCAN is too narrow.", "By direction, the solution came to 2.90 W/(m K) along a, 2.68 along b and 3.11 along c.", "The heat capacity is 1.79 MJ/(m³ K). In displacements as large as classical thermal motion's, the cubic forces are 33% of the harmonic ones. The strongest bonds set that figure, which says little of a loosely held atom. Over all the modes, most of which carry little heat, the phonons' widths are on average 8.2% of their frequencies, and would be 3.7% without four-phonon scattering. Four-phonon collisions make 27% of the scattering of those that carry the heat.", "Half of the heat is carried by phonons below 27 cm⁻¹, and nine tenths below 53, in a spectrum that reaches 311 and whose widest gap runs from 213 to 266. Half is carried by free paths of over 110 nm, in modes that hold 0.30% of the heat capacity. Half is carried by phonons that are faster than 2.3 km/s, and half by those that live longer than 47 ps. These medians follow whichever modes still carry the heat, so more scattering can raise them.", "By frequency, 26% of the heat is carried below 20 cm⁻¹, and from there, in steps of 10 cm⁻¹, the shares are 32, 18, 10, 6, 2 and 2%, with 4% above 80. By branch, counted from the lowest at each wavevector, the first 6 carry 39, 29, 25, 1, 1 and 1%, and the other 18 together 5%.", "These are the 8 modes with the largest shares of the heat on this mesh of 1,458 wavevectors, each with its number of equivalent wavevectors, its frequency, speed and lifetime, and their joint share: branch 3 at q = (1/9, 0, −1/9), ×2, 26 cm⁻¹, 4.6 km/s, 74 ps, 3.4%; branch 3 at q = (1/9, 1/9, −1/9), ×4, 32 cm⁻¹, 4.2 km/s, 48 ps, 3.0%; branch 3 at q = (0, 1/9, 0), ×2, 21 cm⁻¹, 4.3 km/s, 90 ps, 3.0%; branch 1 at q = (1/9, 1/9, 0), ×4, 14 cm⁻¹, 2.6 km/s, 110 ps, 2.5%; branch 3 at q = (1/9, 0, 0), ×2, 26 cm⁻¹, 4.5 km/s, 55 ps, 2.5%; branch 3 at q = (1/9, 1/9, 0), ×4, 32 cm⁻¹, 4.2 km/s, 39 ps, 2.5%; branch 1 at q = (1/9, 1/9, −1/9), ×4, 14 cm⁻¹, 2.6 km/s, 96 ps, 2.3%; branch 1 at q = (1/9, 0, 0), ×2, 11 cm⁻¹, 2.2 km/s, 220 ps, 2.3%. The modes nearest Γ also stand for the longer waves that the mesh misses, so their shares, and those of the lowest frequencies, depend on the mesh. The four-phonon rates are sampled at random, so the lifetime and share of a mode that is scattered mostly that way can be far off.", "It would be 39% higher without four-phonon scattering, the same with one isotope of each element, and the same by relaxation times, which treat every collision as resisting the flow. Tunnelling between modes gives 5% of it, or 0.15 W/(m K), which is left out of the shares of the heat above. Our own correction for the longest sound waves, which phono3py's mesh samples poorly, gives 17% of the conductivity. In grains of 100 nm, whose walls scatter every phonon, it is 1.52 W/(m K), or 52% as much. Of the heat in those grains, tunnelling aside, half is carried below 36 cm⁻¹ and nine tenths below 72, and the lowest three branches carry 85%. With the bulk crystal's tunnelling, the conductivity within such a grain is 1.44 W/(m K) along a, 1.44 along b and 1.61 along c. Tunnelling isn't calculated again for the mean values without four-phonon scattering, with one isotope of each element and in grains, but is held at 0.15 W/(m K).", "By the fitted force constants, the lowest optical mode at Γ is 64 cm⁻¹, moving the atoms mostly along b, with 48% of its kinetic energy on Cu, 27% on In and 21% on Se; and the lowest mode of the waves that double the cell, at the zone-boundary point q = (1, 0, 0) ≡ (0, 1, 0), is 45 cm⁻¹, moving the atoms mostly along c, with 55% of its kinetic energy on In, 31% on Se and 10% on Cu.", "At 600 K its phonons are strongly damped. Heat then also shifts their frequencies, which is left out, and can change the value by a third or more.", "A separate calculation of its harmonic spectrum, by frozen waves, found no imaginary mode at its own wavevectors."]}, "run_times": {"this_property": ["Drawing of randomly displaced supercells: 1 s on 4 vCPUs (AMD EPYC).", "r²SCAN single point, 182 runs: from 16 s (24 atoms, 40 k-points) to 1.8 min (40 atoms, 60 k-points) on 16 vCPUs (AMD EPYC), summing to 97 min.", "phono3py and FourPhonon, phonon Boltzmann transport with three-phonon scattering and randomly sampled four-phonon processes, after a fit of force constants to given forces (8 atoms, 1,458 three-phonon q-points): 5.2 min on 16 vCPUs (AMD EPYC).", "Together these used 27 vCPU-hours."]}}